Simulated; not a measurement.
{"material": "Hf0.5Zr0.5O2 with Y on 12.5% of the cation sites and F on 6.25% of the anion sites, stress-free", "series": ["Hf0.5Zr0.5O2 with 4 X on cation sites and 4 F on anion sites, in a cell of 32 formula units, stress-free: the element X changes", "Hf0.5Zr0.5O2 with n Y on cation sites and n F on anion sites, in a cell of 32 formula units, stress-free: the number n changes", "Fluorite oxides with 4 Y on cation sites and 4 F on anion sites, in a cell of 32 formula units, stress-free: the host changes"], "method": "Plane-wave PAW DFT in our DFT code, with static nuclei, in a neutral periodic cell of 32 formula units, Hf14Zr14Y4O60F4. Structures were searched with the learned potential PET-MAD, which also proposed the steps, and relaxed on r²SCAN+rVV10's forces at the k-point (¼, ¼, ¼). Values in r²SCAN, PBEsol and LDA are each relaxed again in that functional, on its own lattice, and HSE06's are single points on the r²SCAN+rVV10 structures. Energies, gaps and charges are taken on four k-points that include Γ, after a search for lower electronic states, which also tries spin in the main method, and in the others if the gap is narrow. A gap is between the last filled and the first empty level there, a defect's included. The smooth cutoff is centred at 570 eV, or 510 eV in HSE06. The cell's edges are free and its angles held, but for the monoclinic phase's own. The polar phase's long axis is a, its polar and spacer layers alternate along b, and its polar axis is c. Space groups are those of the pure oxides. Each phase was tested for a plateau by relaxing its atoms further, towards 0.001 eV/Å, and then its cell if they moved, and any fall of over 0.5 meV per formula unit was kept. The cations are in one fixed quasi-random arrangement. Coordinations are Hoppe's effective ones, with their weighted bond lengths. PET-MAD tried each compensating vacancy or guest anion on each site in turn, separately in each stress-free phase. The search for the tetragonal phase leans against forms in which Hf and Zr lose their eighth bond, and of two searches for a sevenfold phase, one that keeps it whole is preferred to one that half collapses. Two cells' levels are lined up by the mean electrostatic potential at their O atoms. There is no vibrational, surface or interface energy.", "known_errors": ["The checks against measurements give mean differences, for r²SCAN+rVV10 unless another method is named. Our marks were set beforehand. A value's is in brackets, and changes between compositions or stresses have to be within 50% of their size, with 80% going the right way.", "The polar phase's lattice constants, against measured ones of HfO2 with Ce, Y or Zr and of ZrO2: 0.6% off on 16 values (mark 1%). This met our marks.", "The HSE06 gap, against a film of Hf0.5Zr0.5O2: 6% too high on 1 value (mark 10%). This met our marks.", "The tetragonal phase's energy over the monoclinic's at 0 K, against the heats of that change in hot HfO2 and ZrO2: 28% too high on 2 values (mark 30%); the change is 98% off. This missed our marks.", "Whether the dopants with which one lab found a high remanent polarisation (Y, La, Sr, Ba, Nd, Sm and Er) favour polar over monoclinic HfO2, at 6.25%, more than those with a low one (Al, Ga, In, Mg, Co and Ni): 42 of 42 pairs go the right way. This met our marks. The order within either group wasn't tested.", "Which way HfO2's phases move with more Y, Sr, Ba, Mg or Ce, against experiment: 5 of 6 go the right way. This met our marks. The wrong one is Mg's.", "Other dopants weren't checked, nor the effects of vacancies or strain.", "VASP's r²SCAN+rVV10 differs by 6% on 23 energies (of 36 meV per formula unit on average).", "In undoped crystals, on 33 energies (of 47 meV per formula unit on average), the differences from the RPA are 6% for r²SCAN+rVV10, 33% for r²SCAN, 13% for PBEsol, 35% for LDA and 50% for HSE06.", "A doped cell's stress-free phases are searched twice, the second time harder. So a lower form may remain.", "Another quasi-random arrangement of the dopants changed 84 energies between phases by 24% on average, and 28 meV per formula unit at most."], "doubts": ["Some of these results are doubtful; see the notes after them."], "energy_over_the_polar_phase_meV_per_formula_unit": {"monoclinic (P2₁/c)": {"r²SCAN+rVV10": -29.2, "r²SCAN": -45.5, "PBEsol": -47.4, "LDA": -35.0, "HSE06": -58.2, "methods_agree_on_the_sign": "yes"}, "antipolar orthorhombic (Pbca)": {"r²SCAN+rVV10": -12.1, "r²SCAN": -8.3, "PBEsol": -9.6, "LDA": -11.9, "HSE06": -5.9, "methods_agree_on_the_sign": "yes"}, "tetragonal (P4₂/nmc)": {"r²SCAN+rVV10": 34.2, "r²SCAN": 37.3, "PBEsol": 23.9, "LDA": 17.9, "HSE06": 36.3, "methods_agree_on_the_sign": "yes"}}, "lowest_of_these": {"r²SCAN+rVV10": "monoclinic", "r²SCAN": "monoclinic", "PBEsol": "monoclinic", "LDA": "monoclinic", "HSE06": "monoclinic"}, "r²SCAN+rVV10_over_the_polar_phase_in_two_other_quasi_random_arrangements_searched_once_meV_per_formula_unit": [{"monoclinic": -24.1, "antipolar": -14.9, "tetragonal": 34.8}, {"monoclinic": -24.9, "antipolar": -8.9, "tetragonal": 39.0}], "changes": {"from": "Hf0.5Zr0.5O2, stress-free", "the monoclinic (P2₁/c) phase's energy over the polar phase's, in meV per formula unit": {"r²SCAN+rVV10": 9.7, "r²SCAN": 10.2, "PBEsol": 9.0, "LDA": 9.2, "HSE06": 7.4, "methods_agree_on_the_sign": "yes"}, "the antipolar orthorhombic (Pbca) phase's energy over the polar phase's, in meV per formula unit": {"r²SCAN+rVV10": 4.7, "r²SCAN": 4.7, "PBEsol": 4.4, "LDA": 4.0, "HSE06": 4.6, "methods_agree_on_the_sign": "yes"}, "the tetragonal (P4₂/nmc) phase's energy over the polar phase's, in meV per formula unit": {"r²SCAN+rVV10": -19.7, "r²SCAN": -19.1, "PBEsol": -26.6, "LDA": -21.3, "HSE06": -17.9, "methods_agree_on_the_sign": "yes"}, "the polar phase's gap, in eV": {"r²SCAN+rVV10": 0.01, "r²SCAN": 0.01, "PBEsol": 0.02, "LDA": 0.01, "HSE06": 0.0, "methods_agree_on_the_sign": "too close to tell"}, "the polar phase's last filled and first empty levels, in eV": {"HSE06": [-0.06, -0.05]}}, "phases": {"polar orthorhombic (Pca2₁)": {"search": "PET-MAD relaxed 251 starts, of which 251 kept this phase, and r²SCAN+rVV10 refined 18.", "r²SCAN+rVV10": {"a_b_c_A": [5.284, 5.082, 5.115], "volume_per_cation_site_A3": 34.34, "by_element": {"Y": {"coordination": 6.9, "bond_A": 2.257, "bader_charge_e": 2.26}, "Hf": {"coordination": 6.7, "bond_A": 2.132, "bader_charge_e": 2.73}, "Zr": {"coordination": 6.6, "bond_A": 2.145, "bader_charge_e": 2.69}, "O": {"coordination": 3.4, "bond_A": 2.144, "bader_charge_e": -1.36}, "F": {"coordination": 3.0, "bond_A": 2.234, "bader_charge_e": -0.82}}, "mean_anion_shifts_from_fluorite_A": {"tetragonal_along_a": 0.351, "polar_along_c": 0.275, "antipolar_along_c": 0.277}, "rms_shift_from_the_pure_phase_A": 0.1}, "r²SCAN": {"a_b_c_A": [5.302, 5.093, 5.13]}, "PBEsol": {"a_b_c_A": [5.276, 5.076, 5.108]}, "LDA": {"a_b_c_A": [5.227, 5.038, 5.065]}, "gap_eV": {"r²SCAN+rVV10": 4.59, "r²SCAN": 4.59, "PBEsol": 4.05, "LDA": 4.06, "HSE06": 5.72}, "lowest_sites_found": [{"what": "F", "bonded_sites": ["Hf", "Y", "Zr"], "nearest_dopant_A": 2.2}, {"what": "F", "bonded_sites": ["Hf", "Y", "Zr"], "nearest_dopant_A": 2.0}, {"what": "F", "bonded_sites": ["Hf", "Hf", "Y"], "nearest_dopant_A": 2.0}, {"what": "F", "bonded_sites": ["Hf", "Y", "Zr"], "nearest_dopant_A": 2.0}]}, "monoclinic (P2₁/c)": {"search": "PET-MAD relaxed 251 starts, of which 251 kept this phase, and r²SCAN+rVV10 refined 18.", "r²SCAN+rVV10": {"a_b_c_A": [5.326, 5.172, 5.225], "angles_deg": [90.0, 90.0, 99.2], "volume_per_cation_site_A3": 35.52, "by_element": {"Y": {"coordination": 6.8, "bond_A": 2.251, "bader_charge_e": 2.25}, "Hf": {"coordination": 6.7, "bond_A": 2.13, "bader_charge_e": 2.72}, "Zr": {"coordination": 6.7, "bond_A": 2.14, "bader_charge_e": 2.68}, "O": {"coordination": 3.4, "bond_A": 2.144, "bader_charge_e": -1.36}, "F": {"coordination": 2.9, "bond_A": 2.211, "bader_charge_e": -0.81}}}, "r²SCAN": {"a_b_c_A": [5.356, 5.193, 5.223], "angles_deg": [90.0, 90.0, 99.3]}, "PBEsol": {"a_b_c_A": [5.329, 5.173, 5.211], "angles_deg": [90.0, 90.0, 99.5]}, "LDA": {"a_b_c_A": [5.273, 5.127, 5.178], "angles_deg": [90.0, 90.0, 99.5]}, "gap_eV": {"r²SCAN+rVV10": 4.46, "r²SCAN": 4.48, "PBEsol": 3.91, "LDA": 3.9, "HSE06": 5.56}, "last_filled_and_first_empty_levels'_shifts_from_the_polar_phase_eV": {"HSE06": [-0.01, -0.17]}, "lowest_sites_found": [{"what": "F", "bonded_sites": ["Hf", "Y", "Zr"], "nearest_dopant_A": 2.0}, {"what": "F", "bonded_sites": ["Hf", "Y", "Zr"], "nearest_dopant_A": 2.1}, {"what": "F", "bonded_sites": ["Y", "Zr", "Zr"], "nearest_dopant_A": 2.0}, {"what": "F", "bonded_sites": ["Hf", "Y", "Zr"], "nearest_dopant_A": 2.0}]}, "antipolar orthorhombic (Pbca)": {"search": "PET-MAD relaxed 251 starts, of which 251 kept this phase, and r²SCAN+rVV10 refined 18.", "r²SCAN+rVV10": {"a_b_c_A": [5.267, 5.056, 5.12], "volume_per_cation_site_A3": 34.09, "by_element": {"Y": {"coordination": 6.9, "bond_A": 2.257, "bader_charge_e": 2.26}, "Hf": {"coordination": 6.8, "bond_A": 2.135, "bader_charge_e": 2.73}, "Zr": {"coordination": 6.8, "bond_A": 2.15, "bader_charge_e": 2.69}, "O": {"coordination": 3.4, "bond_A": 2.148, "bader_charge_e": -1.36}, "F": {"coordination": 2.9, "bond_A": 2.229, "bader_charge_e": -0.82}}}, "r²SCAN": {"a_b_c_A": [5.278, 5.071, 5.135]}, "PBEsol": {"a_b_c_A": [5.26, 5.05, 5.112]}, "LDA": {"a_b_c_A": [5.218, 5.01, 5.069]}, "gap_eV": {"r²SCAN+rVV10": 4.53, "r²SCAN": 4.52, "PBEsol": 3.99, "LDA": 4.0, "HSE06": 5.67}, "last_filled_and_first_empty_levels'_shifts_from_the_polar_phase_eV": {"HSE06": [-0.11, -0.16]}, "lowest_sites_found": [{"what": "F", "bonded_sites": ["Hf", "Y", "Zr"], "nearest_dopant_A": 2.0}, {"what": "F", "bonded_sites": ["Y", "Zr", "Zr"], "nearest_dopant_A": 2.1}, {"what": "F", "bonded_sites": ["Hf", "Y", "Zr"], "nearest_dopant_A": 2.1}, {"what": "F", "bonded_sites": ["Hf", "Hf", "Y"], "nearest_dopant_A": 2.0}]}, "tetragonal (P4₂/nmc)": {"search": "PET-MAD relaxed 259 starts, of which 251 kept this phase, and r²SCAN+rVV10 refined 18.", "r²SCAN+rVV10": {"a_b_c_A": [5.222, 5.105, 5.108], "volume_per_cation_site_A3": 34.04, "by_element": {"Y": {"coordination": 7.6, "bond_A": 2.306, "bader_charge_e": 2.26}, "Hf": {"coordination": 6.6, "bond_A": 2.136, "bader_charge_e": 2.73}, "Zr": {"coordination": 6.7, "bond_A": 2.151, "bader_charge_e": 2.7}, "O": {"coordination": 3.4, "bond_A": 2.158, "bader_charge_e": -1.36}, "F": {"coordination": 2.3, "bond_A": 2.144, "bader_charge_e": -0.81}}, "rms_shift_from_the_pure_phase_A": 0.17, "share_of_Hf_and_Zr_with_eight_bonds_of_those_that_vacancies_allow": 0.79}, "r²SCAN": {"a_b_c_A": [5.25, 5.12, 5.119]}, "PBEsol": {"a_b_c_A": [5.238, 5.095, 5.127]}, "LDA": {"a_b_c_A": [5.143, 5.055, 5.059]}, "gap_eV": {"r²SCAN+rVV10": 4.7, "r²SCAN": 4.72, "PBEsol": 4.0, "LDA": 4.12, "HSE06": 5.87}, "last_filled_and_first_empty_levels'_shifts_from_the_polar_phase_eV": {"HSE06": [-0.07, 0.07]}, "lowest_sites_found": [{"what": "F", "bonded_sites": ["Hf", "Hf", "Hf", "Zr"], "nearest_dopant_A": 4.2}, {"what": "F", "bonded_sites": ["Hf", "Hf", "Y", "Zr"], "nearest_dopant_A": 2.1}, {"what": "F", "bonded_sites": ["Hf", "Hf", "Zr", "Zr"], "nearest_dopant_A": 4.2}, {"what": "F", "bonded_sites": ["Hf", "Zr", "Zr", "Zr"], "nearest_dopant_A": 4.3}]}, "non-polar orthorhombic (Pbcn)": {"search": "PET-MAD relaxed 307 starts, of which 243 kept this phase, and r²SCAN+rVV10 refined 18.", "not_found": "In r²SCAN+rVV10 it relaxed to a structure nearer to the polar phase. It ended 0.11 Å rms from the pure polar phase, with 0 atoms over 0.7 Å from its sites, and 6% of the way to another variant of it. That end lies at +15.5 meV per formula unit from the polar phase."}}, "r²SCAN+rVV10_structure_of_the_polar_phase": {"cell_A": [[10.569, 0.0, 0.0], [0.0, 10.165, 0.0], [0.0, 0.0, 10.229]], "fractional_positions": {"Y": "0.0153 0.0171 0.9977; 0.2325 0.5178 0.2513; 0.5150 0.5168 0.5064; 0.4877 0.7458 0.7529", "Hf": "0.0126 0.0077 0.4989; 0.9813 0.2439 0.7481; 0.0184 0.5067 0.5023; 0.9755 0.7285 0.2532; 0.2570 0.2386 0.5073; 0.2658 0.7452 0.5004; 0.4970 0.2306 0.2422; 0.4859 0.2416 0.7527; 0.5130 0.5081 0.9990; 0.4828 0.7435 0.2509; 0.7348 0.0128 0.7457; 0.7673 0.2429 0.0004; 0.7675 0.2440 0.4991; 0.7565 0.7320 0.0016", "Zr": "0.9836 0.2452 0.2516; 0.0156 0.5085 0.9977; 0.9867 0.7365 0.7398; 0.2442 0.0128 0.2587; 0.2334 0.0069 0.7476; 0.2634 0.2360 0.9903; 0.2369 0.5119 0.7482; 0.2652 0.7417 0.9995; 0.5200 0.0054 0.9983; 0.5175 0.0108 0.5024; 0.7395 0.0054 0.2505; 0.7292 0.5054 0.2514; 0.7346 0.5065 0.7535; 0.7643 0.7432 0.5002", "O": "0.1434 0.1399 0.1291; 0.1134 0.1441 0.3770; 0.1301 0.1440 0.6235; 0.1211 0.1558 0.8690; 0.0626 0.4067 0.1732; 0.1843 0.4076 0.4407; 0.0676 0.4105 0.6818; 0.1856 0.4112 0.9369; 0.1191 0.6598 0.1214; 0.1102 0.6470 0.3796; 0.1310 0.6475 0.6231; 0.1144 0.6420 0.8713; 0.1804 0.9139 0.4302; 0.0624 0.9110 0.6778; 0.1824 0.9042 0.9206; 0.3911 0.1085 0.1228; 0.3656 0.1208 0.3726; 0.3848 0.1145 0.6213; 0.3675 0.1037 0.8715; 0.3202 0.3422 0.6763; 0.4319 0.3371 0.9339; 0.3875 0.6118 0.1232; 0.3674 0.6237 0.3760; 0.3688 0.6109 0.6272; 0.3641 0.6014 0.8806; 0.3111 0.8443 0.1811; 0.4297 0.8544 0.4217; 0.3155 0.8531 0.6668; 0.4304 0.8436 0.9418; 0.6377 0.1436 0.1250; 0.6155 0.1454 0.3739; 0.6359 0.1557 0.6248; 0.6176 0.1428 0.8751; 0.5566 0.4078 0.1811; 0.6820 0.4034 0.4232; 0.5679 0.4102 0.6970; 0.6829 0.4078 0.9376; 0.6307 0.6421 0.1267; 0.6216 0.6567 0.3717; 0.6445 0.6430 0.6283; 0.6197 0.6372 0.8835; 0.5715 0.9093 0.1791; 0.6861 0.9139 0.4300; 0.5726 0.9244 0.6741; 0.6884 0.9042 0.9244; 0.8823 0.1133 0.1307; 0.8651 0.1076 0.3778; 0.8838 0.1076 0.6242; 0.8631 0.1121 0.8709; 0.8133 0.3421 0.1786; 0.9335 0.3427 0.4293; 0.8196 0.3435 0.6746; 0.9306 0.3430 0.9245; 0.8767 0.6030 0.1239; 0.8664 0.6044 0.3736; 0.8873 0.6061 0.6219; 0.8658 0.6118 0.8745; 0.8256 0.8434 0.1692; 0.9305 0.8435 0.4227; 0.8201 0.8438 0.6803", "F": "0.0648 0.9093 0.1945; 0.3186 0.3306 0.1814; 0.4268 0.3421 0.4143; 0.9325 0.8319 0.9282"}}, "notes_on_the_results": {"doubts": ["Of the Hf and Zr that could have eight bonds in the tetragonal cell, fewer keep them in PBEsol (32%) than in r²SCAN+rVV10 (79%). So that cell has distorted there, and part of the difference between the functionals is one of structure."]}, "run_times": ["one phase's search with PET-MAD, and its r²SCAN+rVV10 relaxations in our DFT code, 20 runs (96 atoms): 729 to 7,456 s each on 8 vCPUs (AMD EPYC, AMD EPYC 9755, Intel Xeon).", "tighter r²SCAN+rVV10 relaxations of the phases in our DFT code, 12 runs (96 atoms): 56 to 271 s each on 8 vCPUs (AMD EPYC 9755, Intel Xeon 6975P-C, Intel Xeon Platinum 8488C).", "r²SCAN+rVV10 single points in our DFT code, with a search for lower electronic states and Bader charges (96 atoms): 1,659 s on 8 vCPUs (AMD EPYC 9755).", "the phases, bands and saddle relaxed again in r²SCAN, in our DFT code, with steps from PET-MAD (96 atoms): 2,288 s on 8 vCPUs (AMD EPYC 9755).", "tighter r²SCAN relaxations of the phases in our DFT code (96 atoms): 305 s on 8 vCPUs (AMD EPYC 9755).", "r²SCAN single points in our DFT code, with a search for lower electronic states (96 atoms): 687 s on 8 vCPUs (AMD EPYC 9755).", "the phases, bands and saddle relaxed again in PBEsol, in our DFT code, with steps from PET-MAD (96 atoms): 1,465 s on 8 vCPUs (AMD EPYC 9755).", "tighter PBEsol relaxations of the phases in our DFT code (96 atoms): 397 s on 8 vCPUs (AMD EPYC 9755).", "PBEsol single points in our DFT code, with a search for lower electronic states (96 atoms): 162 s on 8 vCPUs (AMD EPYC 9755).", "the phases, bands and saddle relaxed again in LDA, in our DFT code, with steps from PET-MAD (96 atoms): 2,154 s on 8 vCPUs (AMD EPYC 9755).", "tighter LDA relaxations of the phases in our DFT code (96 atoms): 155 s on 8 vCPUs (AMD EPYC 9755).", "LDA single points in our DFT code, with a search for lower electronic states (96 atoms): 213 s on 8 vCPUs (AMD EPYC 9755).", "HSE06 single points in our DFT code, with a search for lower electronic states, 2 runs (96 atoms): 62 to 69 s each on one H100.", "r²SCAN+rVV10 single points in our DFT code, with a search for lower electronic states, 2 runs (96 atoms): 219 to 248 s each on 8 vCPUs (AMD EPYC 9755)."]}